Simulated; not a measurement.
{"formula": "CaAg2(CO3)2", "space_group": "R-3", "property": "surface energy and band edges", "of": {"face": "(0 1 -1 5)", "termination": "O, with O at 0.25 Å and O at 0.45 Å beneath it as cut"}, "method": {"name": "r²SCAN on a slab, with HSE06 for the band edges that are marked so", "program": "dft", "known_error": "In our tests on ten faces, ionisation energies were on average 0.4 eV off in HSE06 and 0.8 in r²SCAN, and up to 1.1 and 1.7 too low (MgO), and seven faces' affinities 0.3 and 0.4 eV off on average, and up to 0.9 and 1.2; the surface energy is untested."}, "notes": ["The band edges are the crystal's own, and leave out the face's states in the gap.", "The slab is bare and stoichiometric. A learned potential (PET-OMat) chose its cut and starting positions, from which r²SCAN relaxed it, with its middle held. A reconstruction may have been missed.", "The remaining notes are on the crystal's structure and ground state.", "r²SCAN puts Cu's and Ag's filled d levels too high, so such a compound's gap is typically 0.8 to 1.5 eV too narrow, and can close."], "values": {"surface_energy_J_per_m2": 0.36, "ionisation_energy_eV": 5.61, "electron_affinity_eV": 3.61, "ionisation_energy_hse06_eV": 6.47, "electron_affinity_hse06_eV": 3.18, "gap_at_face_eV": 1.6, "filled_surface_states_above_valence_top_eV": 0.39, "tensile_surface_stress_averaged_over_directions_N_per_m": 1.1, "outer_atoms_move_out_from_slab_middle_A": {"O": -0.23}}, "structure": {"cell": {"a": 5.183, "c": 17.741}, "sites": [["Ag", "6c", 0, 0, 0.199], ["Ca", "3a", 0, 0, 0], ["C", "6c", 0, 0, 0.4143], ["O", "18f", 0.0547, 0.271, 0.5855]], "relaxed_in": "r²SCAN", "starting_structure": "a calculated one, made by putting other elements into a structure from the Materials Project or the Crystallography Open Database and relaxing it with the learned potential PET-OMat", "slab": {"atoms": 66, "thickness_A": 16.7, "surface_cell": {"a": 5.18, "b": 9.88, "gamma": 74.8}}}, "ground_state": {"method": "r²SCAN", "program": "dft", "energy_above_hull_meV_per_atom": 27, "magnetic_order": "none"}, "notes_on_the_results": {"notes": ["The cut breaks 4.0 Ag–O (2.39 Å) and 4.0 Ca–O (2.32 Å) bonds per nm², besides 8.1 Ag–O (2.77 Å) contacts, for the two new faces together."]}, "run_times": {"this_property": ["The learned potential PET-OMat, first guess at the structure, which DFT may not use (11 atoms): 11 s on 4 vCPUs (AMD EPYC).", "The learned potential PET-OMat, screening and relaxations of candidate slabs, 3 runs (at most 128 atoms): from 94 s (1 face) to 9.9 min (14 faces) on 16 vCPUs (AMD EPYC), summing to 14 min.", "r²SCAN relaxation in a fixed cell, 6 runs (cell with vacuum): from 16 s (22 atoms, 16 k-points, 6 steps) to 1.7 min (99 atoms, 8 k-points, 8 steps) on 16 vCPUs, summing to 4.1 min.", "r²SCAN single point, 6 runs: from 8 s (22 atoms, 9 k-points, cell with vacuum) to 24 s (11 atoms, 104 k-points) on 4 vCPUs (Intel Xeon), summing to 1.7 min.", "r²SCAN single point, 6 runs (cell with vacuum): from 12 s (66 atoms, 3 k-points) to 37 s (99 atoms, 8 k-points) on 16 vCPUs, summing to 2.2 min.", "r²SCAN single point with band energies, 3 runs (cell with vacuum): from 10 s (33 atoms, 16 k-points, bands at 14 k-points) to 1.9 min (66 atoms, 12 k-points, bands at 22 k-points) on 16 vCPUs, summing to 3.8 min.", "r²SCAN single point with band energies, 2 runs (11 atoms, bands at 1 k-point): 8 s (81 k-points) and 8 s (4×4×4 k-mesh) on 4 vCPUs (Intel Xeon).", "HSE06 single point with band energies (11 atoms, 81 k-points, bands at 2 k-points): 26 s on 16 vCPUs (Intel Xeon).", "HSE06 single point, 3 runs (cell with vacuum): from 11 s (22 atoms, 9 k-points) to 2.4 min (66 atoms, 3 k-points) on 16 vCPUs, summing to 4.2 min.", "Together these used 7.7 vCPU-hours.", "These runs were for 3 cuts of its faces together."]}}